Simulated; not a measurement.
{"formula": "Zr2TiIn3", "space_group": "Cmmm", "property": "plasma frequency and Fermi velocity", "method": {"name": "r²SCAN", "program": "The DFT code and BoltzTraP2 26.3.1", "known_error": "In our tests on 28 metals, its plasma frequencies missed the measured ones by 13% in the median and were mostly too high, most of all in the magnets Fe and FeSn, at 1.7 and 2.6 times the measured."}, "notes": ["BoltzTraP2 interpolated the bands from 941 irreducible k-points. The sums over the Fermi surface are at 300 K, without spin–orbit coupling. The plasma frequency is Drude's, unscreened. All electrons are taken to have one mean free path λ, which isn't calculated. Correlations that make electrons heavier are left out.", "These are the figures of the magnetic order that is given, and can change much with that order.", "The remaining notes are on the crystal's structure and ground state.", "r²SCAN can give a metal moments that are too large, or that the real one lacks, and can choose the wrong order."], "values": {"plasma_frequency_eV": 3.39, "rms_fermi_velocity_1e5_m_per_s": 4.14, "resistivity_times_mean_free_path_1e-16_ohm_m2": 19.3, "lowest_plasma_frequency_eV": 2.57, "highest_plasma_frequency_eV": 4.06, "resistivity_times_mean_free_path_along_best_axis_1e-16_ohm_m2": 13.4, "resistivity_times_mean_free_path_along_worst_axis_1e-16_ohm_m2": 34.8}, "structure": {"cell": {"a": 4.362, "b": 13.08, "c": 4.44}, "sites": [["Zr", "4i", 0, 0.3371, 0], ["Ti", "2a", 0, 0, 0], ["In", "2c", 0.5, 0, 0.5], ["In", "4j", 0, 0.1642, 0.5]], "relaxed_in": "r²SCAN", "starting_structure": "a calculated one from the Alexandria database"}, "ground_state": {"method": "r²SCAN", "program": "dft", "energy_above_hull_meV_per_atom": 0, "magnetic_order": "antiferromagnetic"}, "notes_on_the_results": {"notes": ["The plasma frequency is 4.06 eV along a, 3.36 along b and 2.57 along c, with a root mean square of 3.39. On their own k-mesh, these sums have 0.54 states per eV and atom at the Fermi level.", "The resistivity times λ is 13.4 × 10⁻¹⁶ Ω m² along a, 19.2 along b and 34.8 along c, with a harmonic mean of 19.3."]}, "run_times": {"this_property": ["r²SCAN single point with band energies, 8 runs (12 atoms, 400 k-points, spin-polarised): from 21 s (bands at 66 k-points) to 52 s (bands at 470 k-points) on 16 vCPUs (AMD EPYC), summing to 5.7 min.", "BoltzTraP2, band interpolation and Boltzmann transport, 4 runs (12 atoms, 18 bands): from 5 s (66 irreducible k-points) to 12 s (941 irreducible k-points) on 4 vCPUs (AMD EPYC), summing to 29 s.", "Together these used 93 vCPU-minutes."]}}